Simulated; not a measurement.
{"step": "SiClN(CH3)2* → SiN(CH3)2* + Cl*", "face": "TiSi(210)", "about": "Part of a network of reactions for the thermal atomic layer deposition of TiSi on itself. The slab was cut from the crystal at rev-vdW-DF2's lattice (a = 6.520, b = 3.632, c = 4.994 Å), and is 8.2 Å thick, with its lowest 56% of atoms held and Si outermost. In rev-vdW-DF2 it had the lowest surface energy of 38 endings of 9 low-index faces that aren't polar, each in its smallest cell, at chemical potentials midway between those of the film's equilibria with its two neighbouring solids. In rev-vdW-DF2's tests of this slab with Cl, CO and an adatom, a finer k-mesh than the energies' moved an energy of adsorption by up to 0.005 eV (0.3%), a wider cell (where the site was the same) by 0.006 eV (0.4%), and more held layers by 0.03 eV (1.6%), where the percentages are of those energies' mean size.", "method": "Plane-wave PAW DFT in our DFT code. rev-vdW-DF2 made the structures and vibrations, from starts that learned potentials proposed, and r²SCAN+rVV10, optB88-vdW and RPBE are single points on those structures. optB88-vdW is close kin to rev-vdW-DF2, so their agreement shows little, and RPBE has no dispersion, so it binds large fragments too weakly. A star marks what is adsorbed. Each fragment is alone in its cell on a clean face, where a film that grows is crowded and rough. Energies are electronic, with no zero-point energy unless they say so. The slab is Ti32Si32, with its lowest 36 atoms held, in a cell of 0.97 nm² by 25 Å, with a dipole correction. Its k-mesh is 2×2 shifted for structures and 3×3 shifted for energies, which are extrapolated from a Gaussian smearing of 0.2 eV. Each energy had a search for lower electronic states. rev-vdW-DF2's also tested for a magnet, and the other methods have spin only where it found one. Wavenumbers are with the slab held still, so by the reduced mass the stretch of a bond to one of its atoms is too low, by up to about half where that atom is much the lighter. Reactants and products are each at their lowest found, and apart, from runs that aren't among those timed here. Atoms count as bonded within 1.22 times the sum of their covalent radii plus 0.1 Å, and hollows of different stacking aren't told apart.", "search": "The learned potential PET-MAD began 18 scans and 40 guesses with the bonds half made, and refined the lowest, which it also tried at 24 other places. Another learned potential climbed from 32 copies of the lowest tops. DFT tried 3 of the lowest paths, and a lower one may exist. Moves between sites and conformers are taken to be faster than the step. One calculator jumped between all these structures, which is the likely cause of any warning on its trajectory's energy.", "known_errors": ["Against 15 barriers of small molecules on Ru, Rh, Ir and NiAl, derived from measurements (three are those of functionals that match molecular beams, one of them RPBE), the mean absolute error was 0.41 eV (46% of the mean size) in rev-vdW-DF2, 0.50 (55%) in r²SCAN+rVV10, 0.35 (39%) in optB88-vdW and 0.16 (18%) in RPBE. On average rev-vdW-DF2 put the 7 from the gas 0.56 eV (77%) too low, the 5 splittings on the surface 0.29 eV (31%) too low and the 3 recombinations 0.28 eV (22%) too high. In rev-vdW-DF2, 29 differences between them of over 0.2 eV (0.87 on average) were 58% off, and 86% had the right sign. So rev-vdW-DF2 missed our pass mark (0.2 eV and 25%, with differences under 50% off and 85% right in sign). RPBE met it. Trends between faces are barely tested. No measured case had a halogen, a precursor or a large ligand, or was on Mo or a silicide.", "A random 162 steps were searched again on PET-MAD alone, about three times as hard and from another seed. In rev-vdW-DF2 its top was over 0.1 eV lower (about 14% of a typical barrier) in 24, and that much higher in 11. Only 10 of the lower ones were converged saddles that lead to the products, and those were at most 0.5 eV lower.", "As a test of the program alone, VASP made r²SCAN+rVV10 single points on the same structures for 1099 steps of smaller fragments without spin. Its barriers differed from our DFT code's by a mean 0.004 eV (0.6% of their mean size), and by at most 0.03."], "outcome": "The top is a saddle that was converged on DFT's forces, with a negative curvature along its mode. DFT relaxations from its two sides gave the structures before and after it. Those could stop at 0.05 eV/Å, so either may be a shelf and no true minimum.", "top_above_the_reactants_eV": {"rev-vdW-DF2": 0.09, "r²SCAN+rVV10": 0.25, "optB88-vdW": 0.08, "RPBE": 0.31, "range": "0.23 eV, 126% of their mean size (0.17 eV without RPBE)"}, "reaction_energy_eV": {"rev-vdW-DF2": -0.06, "r²SCAN+rVV10": 0.05, "optB88-vdW": -0.1, "RPBE": 0.06, "range": "0.16 eV, of values near zero (0.15 eV without RPBE)", "signs": "differ"}, "rates": {"about": "By transition-state theory, at kT/h over the highest in free energy of the top and the two sides, with no tunnelling, diffusion or count of equivalent paths. Where two fragments meet, a constant is per site, and is to be multiplied by both coverages. The adsorbate's atoms vibrate harmonically on a rigid slab, with imaginary modes and those under 50 cm⁻¹ raised to that, which understates the entropy of what is loosely bound.", "°C": [200, 300, 400], "forward": {"rev-vdW-DF2_zero_point_change_to_the_top_eV": -0.03, "rev-vdW-DF2_prefactor_over_the_top_at_300_°C_per_s": "3.8e+12", "log10_rate_constant_per_s": {"rev-vdW-DF2": [11.9, 12.0, 12.2], "r²SCAN+rVV10": [10.2, 10.6, 10.9], "optB88-vdW": [12.0, 12.1, 12.2], "RPBE": [9.6, 10.1, 10.5], "range": [2.4, 2.0, 1.7], "range_without_RPBE": [1.8, 1.5, 1.3]}}, "backward": {"rev-vdW-DF2_zero_point_change_to_the_top_eV": -0.01, "rev-vdW-DF2_prefactor_over_the_top_at_300_°C_per_s": "2.7e+12", "log10_rate_constant_per_s": {"rev-vdW-DF2": [10.9, 11.2, 11.4], "r²SCAN+rVV10": [10.3, 10.7, 11.0], "optB88-vdW": [10.6, 10.9, 11.2], "RPBE": [9.8, 10.3, 10.6], "range": [1.1, 0.9, 0.8], "range_without_RPBE": [0.6, 0.5, 0.4]}}}, "in_rev-vdW-DF2": {"apart": {"SiClN(CH3)2*": "N to 1 Ti; Si to 1 Si and 2 Ti", "SiN(CH3)2*": "N to 1 Ti; Si to 1 Si and 2 Ti", "Cl*": "Cl to 1 Ti"}, "along_the_path": {"before": {"eV_against_the_top_on_the_structures_mesh": -0.09, "parting_Si10–Cl11_Å": 2.27, "bonded": "N to 1 Ti; Si to 1 Si and 2 Ti; Cl to 1 Ti"}, "top": {"eV_against_the_top_on_the_structures_mesh": 0.0, "parting_Si10–Cl11_Å": 2.76, "bonded": "N to 1 Ti; Si to 1 Si and 2 Ti; Cl to 1 Ti"}, "after": {"eV_against_the_top_on_the_structures_mesh": -0.33, "parting_Si10–Cl11_Å": 4.25, "bonded": "N to 1 Ti; Si to 1 Si and 2 Ti; Cl to 1 Ti"}}, "at_the_top": {"bonds_to_the_slab_Å": {"N5–Ti(s)": [2.29], "Si10–Ti(s)": [2.44, 2.77], "Si10–Si(s)": [2.77], "Cl11–Ti(s)": [2.42]}, "own_bonds_Å": {"C1–N5": 1.49, "N5–C6": 1.49, "N5–Si10": 1.84}, "bader_charge_e": -0.72, "bader_charges_e": {"C1": 0.29, "N5": -1.4, "C6": 0.28, "Si10": 0.65, "Cl11": -0.64}, "work_function_eV": {"clean": 4.59, "with_it": 4.19}, "d_band_centre_of_the_bonded_atoms_when_clean_eV": 1.03, "largest_move_of_a_slab_atom_Å": 0.28, "wavenumbers_cm-1": "98i 72 93 100 138 169 189 209 216 228 271 304 347 420 571 893 1000 1073 1087 1127 1202 1383 1409 1422 1424 1440 1444 2910 2911 2976 2982 3010 3024", "structure_Å": "C1 0.00 0.00 2.58; H2 -0.97 0.49 2.72; H3 0.39 -0.35 3.55; H4 -0.14 -0.87 1.92; N5 0.94 0.97 1.96; C6 1.06 2.13 2.89; H7 1.85 2.82 2.55; H8 0.10 2.67 2.91; H9 1.30 1.78 3.91; Si10 2.56 0.31 1.38; Cl11 2.59 -2.31 2.21; Ti(s) 0.68 1.58 -0.23; Si(s) 1.24 -0.82 -0.78; Ti(s) 3.59 0.33 -0.83; Ti(s) 2.94 -2.78 -0.14"}}, "run_times": ["a search for a fragment's poses with the learned potential PET-MAD (75 atoms): 509 s on 16 vCPUs (Intel Xeon).", "a search for a step's saddles with the learned potential PET-MAD (75 atoms): 387 s on 16 vCPUs (Intel Xeon).", "rev-vdW-DF2 search for a saddle and its ends in our DFT code, with the learned potential PET-MAD choosing the steps (75 atoms): 322 s on 16 vCPUs (AMD EPYC).", "rev-vdW-DF2 relaxation of a slab in our DFT code (64 atoms): 52 s on 16 vCPUs (Intel Xeon).", "rev-vdW-DF2 single point on a slab in our DFT code, with a search for lower electronic states, 3 runs (64 to 75 atoms): 60 to 227 s each on 16 vCPUs (AMD EPYC, Intel Xeon).", "r²SCAN+rVV10 single point on a slab in our DFT code, with a search for lower electronic states, 2 runs (64 to 75 atoms): 102 to 346 s each on 16 vCPUs (Intel Xeon).", "optB88-vdW single point on a slab in our DFT code, with a search for lower electronic states, 2 runs (64 to 75 atoms): 30 to 72 s each on 16 vCPUs (AMD EPYC, Intel Xeon).", "RPBE single point on a slab in our DFT code, with a search for lower electronic states, 2 runs (64 to 75 atoms): 32 to 81 s each on 16 vCPUs (Intel Xeon).", "searches for saddles and their ends with a learned potential, and not DFT (75 atoms): 16 s on one shared H100.", "rev-vdW-DF2 force constants of an adsorbate by finite differences in our DFT code, 2 runs (75 atoms): 273 to 351 s each on 16 vCPUs (AMD EPYC)."]}